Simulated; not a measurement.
{"formula": "ZrRh3", "space_group": "Pm-3m", "property": "relaxed structure and ground state", "method": {"name": "revPBE+D3", "program": "dft", "in_general": "The crystal is relaxed with density functional theory in a plane-wave PAW code, using revPBE+D3, with spin. That is revPBE, a GGA functional, with the D3(BJ) correction for dispersion forces. DFT starts from a learned potential's guess (PET-MAD or PET-OMat) where that lies near the starting structure, and from the starting structure too where the guess goes far. A few collinear magnetic orders are tried wherever a moment survives, and the relaxation keeps the starting symmetry unless such an order lowers it. All this is at 0 K, for perfectly ordered crystals, without zero-point energy, spin–orbit coupling or a Hubbard U."}, "values": {"volume_Å3_per_atom": 14.77, "density_g_per_cm3": 11.24, "formation_energy_eV_per_atom": -0.725, "band_gap_eV": 0.0, "magnetic_order": "none"}, "structure": {"cell": {"a": 3.894}, "sites": [["Zr", "1a", 0, 0, 0], ["Rh", "3c", 0, 0.5, 0.5]], "relaxed_in": "revPBE+D3", "starting_structure": "a measured one from the Crystallography Open Database", "before_relaxation": {"space_group": "Pm-3m", "cell": {"a": 3.92}, "sites": [["Zr", "1a", 0, 0, 0], ["Rh", "3c", 0, 0.5, 0.5]]}}, "measured": ["Measured at an unlisted temperature: a = 3.920 Å (Institute of Physics Conference Series 37, 85, 1978; COD 1539035). The relaxed volume is 2.0% smaller."], "notes_on_the_results": {"notes": ["Relaxed ZrRh₃: space group Pm-3m, 4 atoms in the primitive cell, 14.77 Å³ per atom, 11.24 g/cm³", "Neighbours: Zr has 12 Rh at 2.75 Å [cuboctahedron]. Rh has 4 Zr at 2.75 Å and 8 Rh at 2.75 Å [cuboctahedron]. The shortest Zr–Zr distance is 3.89 Å.", "Formation energy: −0.725 eV per atom, from hcp Zr (space group P6_3/mmc) and fcc Rh (space group Fm-3m).", "Magnetism: no moments. No lower state came from starting with parallel or opposed spins.", "Band gap (revPBE+D3): none, so it is a metal. The density of states at the Fermi level, averaged over about 0.1 eV, is 0.85 per eV per atom."]}, "run_times": {"this_calculation": ["revPBE+D3 single point, 11 runs: from 1 s (4 atoms, 9×9×9 k-mesh, light settings) to 14 s (8 atoms, 432 k-points, spin-polarised, light settings) on 4 vCPUs (AMD EPYC), summing to 45 s.", "revPBE+D3 relaxation, 2 runs (4 atoms): 7 s (686 k-points, 5 steps) and 10 s (3,456 k-points, 4 steps) on 4 vCPUs (AMD EPYC).", "revPBE+D3 single point with band energies (4 atoms, 686 k-points, bands at 140 k-points): 2 s on 4 vCPUs (AMD EPYC).", "s-dftd3, D3 dispersion energies at several volumes (4 atoms): 1 s on 4 vCPUs (AMD EPYC).", "Together these used 4.3 vCPU-minutes."]}}